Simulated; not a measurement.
{"title": "A matched pair for the selective deposition of HfO₂: Hf(MeCp)₂Me(OMe), with Hacac as the inhibitor, on Cu(111) and on SiO₂", "precursor": "Hf(MeCp)₂Me(OMe) [methoxo(methyl)bis(methylcyclopentadienyl)hafnium]", "inhibitor": "Hacac [acetylacetone (enol)]", "co-reactant": "H₂O [water]", "series": ["Selective deposition: each precursor, after Hacac [acetylacetone (enol)], on two surfaces. The first is bare Cu(111), and the second is amorphous SiO₂ with 4.1 OH per nm²", "Selective deposition: Hf(MeCp)₂Me(OMe) [methoxo(methyl)bis(methylcyclopentadienyl)hafnium], after each inhibitor, on two surfaces. The first is bare Cu(111), and the second is amorphous SiO₂ with 4.1 OH per nm²"], "method": "Plane-wave PAW DFT, on periodic slabs. Learned potentials quenched any glass and proposed the poses and paths, and r²SCAN+rVV10 refined the lowest, so it gives the structures, bond lengths and charges. The other functionals' energies are single points on those structures, with hybrids only where the slab has a gap. A lower pose or path may exist, and only a few sorts of first reaction were searched. On a layer those were up to three sorts at what is left of the surface, and one attack on the inhibitor.", "known_errors": "Such calculations failed our test of whether they predict a measured selectivity. A kinetic rule, which we fixed beforehand, turned their energies into a call of growth on one surface, on the other, or with no selectivity. It was right for 22 of 50 published cases (44%), where always saying “no selectivity” is right for 25. Of the 25 selective cases it got 6 and had 3 backwards, and it called 9 of the other 25 selective. Where all the functionals agreed it was right for 19 of 38. On 24 further cases it got 11, as does that same guess. This tests the slabs, the energies and that rule together, and says nothing of any one energy's accuracy. The simpler comparisons of rates that are given here weren't tested themselves, and neither they nor the methods' agreement should be read as a forecast of whether or where a film grows. Each surface is one small, ideal patch, which is taken to stay as it is. A rate is that of the most reactive site that was found, however scarce, so a face with few such sites can seem as reactive as one with many. Steps, grain boundaries, dirt, later reactions, the precursor's decomposition in the gas and the growth of nuclei are left out, so a ratio of first steps' rates isn't a film's selectivity. This method's transition states missed our check against measurements: r²SCAN+rVV10 put 18 of 19, mostly of small molecules on silicon and metals, lower against the gas than experiments do, and was off by 0.38 eV on average (76% of their mean size, or 3.7 decades in a rate at 250 °C), and rev-vdW-DF2 by 0.30 eV (59%). A second check judged r²SCAN+rVV10's mean errors by pass marks that we fixed beforehand. Its measurements are mostly of small molecules, and its desorptions mostly of weakly bound ones, near 200 K. The 55 free-energy barriers to desorption from metals were 22% off, mostly too high, which passes, but is no better than guessing one value for all (rev-vdW-DF2 was 30% off, mostly too low, and misses). Without Au and Ag r²SCAN+rVV10's error is 32%, which would miss. The 31 on bare oxides and graphite were 18% off, which passes (rev-vdW-DF2 was 29% off, and misses). The 20 prefactors of desorption were 1.5 decades off, mostly too high, which only just passes, but is no better than guessing one value for all. The 16 free-energy barriers to a first reaction on metals were 26% off, mostly too low, which misses (rev-vdW-DF2 was 26% off, mostly too low, and misses). The 14 free-energy barriers to a layer's decomposition on metals were 51% off, mostly too high, which misses, and is no better than guessing one value for all (rev-vdW-DF2 was 50% off, and misses). The worst was four times too high, in a perfect layer that left its fragments no free site, and 3 more layers gave no value. The 10 chances that a precursor reacts at a collision were 4.2 decades off, too high in 8, which misses, and is no better than guessing one value for all (rev-vdW-DF2 was 4.0 decades off, too high in 8, and misses). About half of those references are our estimates from the dose that saturates a face, whereas the calculation is for its best site. The 12 chances that H₂ or CH₄ reacts at a collision with a metal were 1.6 decades off, too high in 12, which passes (rev-vdW-DF2 was 1.0 decades off, too high in 10, and passes). The 43 full layers' densities were 27% off, which misses. On metals the outcome was right for 42 of 43 molecules that react on heating, and 18 of 27 that leave whole, which misses. Another 5 of its slowest cases hadn't ended. No rate was checked for a precursor of Mo, Ru or Hf, on a native oxide, or for any precursor on a layer. The SiO₂ slab isn't in its lowest form. The values here count from the slab as it was prepared, unless they say otherwise.", "definitions": "Energies are electronic ones, in eV, with no zero-point term. A binding energy, a top and a reaction energy count from the surface and the molecule apart, and are negative where they lie lower. A reaction's top is its highest saddle, or what stands in for one, and its products may lie higher still. Its barrier is that top above the whole molecule's bound state, as it's given. No barrier was searched between that state and the gas or a path's start, so the desorption barrier is taken as the binding's size. A reaction's values are those of the site where its path was followed, and its product may lie lower at another. A table of the fastest reaction's rates takes each method's own fastest at each temperature. But on a layer each reaction's way in from the gas was followed too, and gives the top where it's the harder step. A layer's loss counts from the intact layer, with any co-reactant apart. It's that of one of the better-held molecules, so a weaker one may go sooner, and the last ones later. A method that has no value for it is given r²SCAN+rVV10's in the fates. Those and the uptakes are a freshly dosed layer's, before any co-reactant. A star marks what is bound to the surface, and ·H a molecule or ligand that has taken up a hydrogen.", "rates": {"about": "Rates are by transition-state theory, from each named method's energies on r²SCAN+rVV10's structures, with a value for each temperature. The spread is the range of the methods' logarithms. rev-vdW-DF2 and optB88-vdW are close kin, so their agreement shows little. Gases are ideal, with their translation, rigid rotation, symmetry number and spin. Calculated vibrations are r²SCAN+rVV10's harmonic ones, of the whole molecule and of the surface's light atoms that it engages. A small imaginary one counts as real, and any under 50 cm⁻¹ is raised to that. Estimated vibrations come from a rule of ours, which turns a gas's rigid motions into soft vibrations and is fitted to calculated ones, so their prefactors are only typical ones. On 919 calculated states, most of them outside that fit, it misses the free energy's thermal part by 12% on average (about 13-fold in a rate at 280 °C), and by far more with bulky ligands, so it's shifted to match a like calculated state where there is one. For a bulky precursor that is bonded or reacting on an insulator's layer, that shift instead comes from fits of ours to how tightly its structure is held, made on about 4,000 calculated states. With each face left out in turn, they miss those states' thermal part by 5% on average (about threefold in a rate at 250 °C). They're less sure in the most crowded states, and at a top that is no saddle. On a conductor's layer the same fits are used, and are less sure, since they were made on insulators. They're corrected there by half of their mean miss on the clean face, for that precursor or else for others. Every site is taken to cover 0.2 nm², to match the calculated one, to ignore its neighbours and to trap each molecule that strikes it while it's empty. Desorption follows from that by detailed balance. “At once” marks a constant over kT/h, about 10¹³ s⁻¹, where this theory fails and no spread is given. A reaction's rate is how fast an unreacted site is converted for good, if that were its only reaction. A product can fall back until its by-product leaves, or until a further step uses it up, which is assumed to take a second. Only the time that a site spends unreacted is counted, so a rate can exceed that step's. A layer's group that leaves as a molecule counts as lost only once it's in the gas. An H atom that splits off an arriving molecule on a metal is assumed not to return. The rate includes the wait for a molecule, so it can't exceed the collisions, and methods that all reach that limit may still differ on the barrier. Tunnelling, other conformers and a weakly bound molecule's free gliding are left out, so the spread isn't the whole error. These are single steps on an ideal face, and not rates of growth.", "celsius": [150, 250, 350], "pressures_Pa": {"precursor": 10, "inhibitor": 100, "co-reactant": 100}}, "surfaces": {"Cu(111)": {"is": "bare Cu(111)", "work_function_eV": {"r²SCAN+rVV10": 4.94}}, "SiO₂": {"is": "amorphous SiO₂ with 4.1 OH per nm²", "note": "This is one patch of 1.5 nm² of one glass, whose sites differ from each other and from other patches'. It has strained small rings, and hollows about 5 Å deep.", "its_form_here": "These are the values of another form of the surface, 0.02 eV below the prepared one in r²SCAN+rVV10, to which it relaxed once a molecule was taken off.", "slab's_band_edges_from_the_vacuum_eV": {"r²SCAN+rVV10": {"highest_filled": -7.93, "lowest_empty": -1.73}, "HSE06-D3(BJ)": {"highest_filled": -8.87, "lowest_empty": -1.54}}}}, "precursor_on_the_clean_surfaces": {"Cu(111)": {"whole_molecule": {"held_by": "no bond or hydrogen bond, going by distances", "shortest_distances_Å": {"its H to the face's Cu": 1.98}, "bader_charge_of_the_bound_molecule_e": 0.03, "binding_energy_eV": {"r²SCAN+rVV10": -1.19, "rev-vdW-DF2": -0.87, "optB88-vdW": -1.08, "spread": "0.32 eV (27%)"}, "vibrations": "calculated", "desorption": {"log10_prefactor_per_second_at_250_C": 18.1, "log10_rate_constant_per_second": {"r²SCAN+rVV10": [4.6, 7.2, 9.0], "rev-vdW-DF2": [8.3, 10.2, 11.5], "optB88-vdW": [5.9, 8.3, 9.8], "spread": [3.7, 3.0, 2.5]}}}, "fastest_reaction_by_r²SCAN+rVV10_at_250_C": {"equation": "Hf(MeCp)₂Me(OMe) → C₁₄H₁₉HfO* + H*, by C–H scission", "doubts": ["Some of these results are doubtful; see the notes after them."], "sort": "scission of one of its C–H bonds", "lengths_at_its_top_Å": {"C–H, parting": 1.7}, "bader_charge_of_the_gas's_atoms_at_its_end_e": -0.62, "reaction_energy_eV": {"r²SCAN+rVV10": -1.23, "rev-vdW-DF2": -0.53, "optB88-vdW": -0.6, "spread": "0.70 eV (57%)"}, "vibrations": "calculated", "log10_prefactor_per_second_at_250_C": 10.9, "notes_on_the_results": {"doubts": ["By r²SCAN+rVV10 at 250 °C its H could return within a second, so its rate holds only if that H is carried off.", "Its reaction energy is that of a lower form of the product, to which no way was calculated."]}}, "other_reactions": [{"equation": "Hf(MeCp)₂Me(OMe) → Hf(MeCp)₂(OMe)* + Me*", "doubts": ["Some of these results are doubtful; see the notes after them."], "r²SCAN+rVV10": {"reaction_energy_eV": -1.2}, "notes_on_the_results": {"doubts": ["Its top is a constrained structure, and no saddle.", "At 250 °C its product mostly falls back."]}}]}, "SiO₂": {"whole_molecule": {"held_by": "1 hydrogen bond between its O and the face's H", "shortest_distances_Å": {"its O to the face's H": 1.56}, "its_most_stretched_bond": "Hf–O, by 4%", "bader_charge_of_the_bound_molecule_e": 0.09, "binding_energy_eV": {"r²SCAN+rVV10": -1.55, "rev-vdW-DF2": -1.45, "optB88-vdW": -1.84, "HSE06-D3(BJ)": -1.7, "ωB97M-V": -1.61, "spread": "0.39 eV (25%)"}, "vibrations": "calculated", "desorption": {"log10_prefactor_per_second_at_250_C": 20.0, "log10_rate_constant_per_second": {"r²SCAN+rVV10": [2.6, 6.0, 8.2], "rev-vdW-DF2": [3.8, 6.9, 9.0], "optB88-vdW": [-0.9, 3.1, 5.8], "HSE06-D3(BJ)": [0.8, 4.5, 6.9], "ωB97M-V": [1.9, 5.4, 7.7], "spread": [4.7, 3.8, 3.2]}}}, "fastest_reaction_by_r²SCAN+rVV10_at_250_C": {"equation": "O–H* + Hf(MeCp)₂Me(OMe) → O–Hf(MeCp)₂(OMe)* + CH₄", "doubts": ["Some of these results are doubtful; see the notes after them."], "sort": "exchange of its Me with the face's O–H", "lengths_at_its_top_Å": {"O–H, parting": 1.29, "Hf–C, parting": 2.41, "H–C, forming": 1.38, "Hf–O, forming": 3.57}, "reaction_energy_with_the_by_product_in_the_gas_eV": {"r²SCAN+rVV10": -2.88, "rev-vdW-DF2": -2.74, "optB88-vdW": -3.15, "HSE06-D3(BJ)": -2.94, "ωB97M-V": -2.95, "spread": "0.41 eV (14%)"}, "desorption_barrier_of_the_by_product_eV": "The products lie under 0.1 eV higher apart than where the path ended, which may be a strained state.", "vibrations": "calculated and estimated", "log10_prefactor_per_second_at_250_C": 12.4, "notes_on_the_results": {"doubts": ["Another proposed path, which might be lower, came to nothing in DFT."]}}, "other_reactions": [{"equation": "O–H* + Hf(MeCp)₂Me(OMe) → O–Hf(MeCp)₂Me* + MeOH", "r²SCAN+rVV10": {"reaction_energy_with_the_by_product_in_the_gas_eV": -1.07}}]}}, "inhibitor_on_the_clean_surfaces": {"Cu(111)": {"cell": "0.88 nm², 64 atoms before the gas, 4×4 k-points and 540 eV", "whole_molecule": {"held_by": "no bond or hydrogen bond, going by distances", "shortest_distances_Å": {"its O to the face's Cu": 2.33}, "bader_charge_of_the_bound_molecule_e": -0.06, "binding_energy_eV": {"r²SCAN+rVV10": -0.81, "rev-vdW-DF2": -0.54, "optB88-vdW": -0.69, "spread": "0.27 eV (33%)"}, "vibrations": "calculated", "desorption": {"log10_prefactor_per_second_at_250_C": 16.5, "log10_rate_constant_per_second": {"r²SCAN+rVV10": [7.9, 9.5, 10.6], "rev-vdW-DF2": [11.1, 12.2, 12.8], "optB88-vdW": [9.3, 10.7, 11.6], "spread": [3.2, 2.7, 2.2]}}}, "fastest_reaction_by_r²SCAN+rVV10_at_250_C": {"equation": "Hacac → acac* + H*, by O–H scission", "doubts": ["Some of these results are doubtful; see the notes after them."], "sort": "scission of its O–H bond", "lengths_at_its_top_Å": {"O–H, parting": 1.39}, "bader_charge_of_the_gas's_atoms_at_its_end_e": -1.04, "vibrations": "calculated", "log10_prefactor_per_second_at_250_C": 12.7, "notes_on_the_results": {"doubts": ["By r²SCAN+rVV10 at 250 °C its H could return within a second, so its rate holds only if that H is carried off.", "Its reaction energy is that of a lower form of the product, to which no way was calculated."]}}, "other_reactions": [{"equation": "Hacac → C₅H₇O₂* + H*, by C–H scission"}]}, "SiO₂": {"whole_molecule": {"held_by": "1 hydrogen bond between its O and the face's H", "shortest_distances_Å": {"its O to the face's H": 1.67}, "bader_charge_of_the_bound_molecule_e": 0.05, "binding_energy_eV": {"r²SCAN+rVV10": -1.15, "rev-vdW-DF2": -1.07, "optB88-vdW": -1.32, "HSE06-D3(BJ)": -1.18, "ωB97M-V": -1.15, "spread": "0.25 eV (22%)"}, "vibrations": "calculated", "desorption": {"log10_prefactor_per_second_at_250_C": 18.1, "log10_rate_constant_per_second": {"r²SCAN+rVV10": [5.5, 7.9, 9.5], "rev-vdW-DF2": [6.5, 8.7, 10.2], "optB88-vdW": [3.5, 6.3, 8.2], "HSE06-D3(BJ)": [5.1, 7.6, 9.3], "ωB97M-V": [5.5, 7.9, 9.6], "spread": [3.0, 2.4, 2.0]}}}, "fastest_reaction_by_r²SCAN+rVV10_at_250_C": {"equation": "OH* + Hacac → acac* + H₂O", "doubts": ["Some of these results are doubtful; see the notes after them."], "sort": "condensation of its O–H with the face's O–H group", "lengths_at_its_top_Å": {"O–H, parting": 1.37, "Si–O, parting": 1.82, "H–O, forming": 1.07, "Si–O, forming": 1.77}, "desorption_barrier_of_the_by_product_eV": {"r²SCAN+rVV10": 0.53, "rev-vdW-DF2": 0.36, "optB88-vdW": 0.45, "HSE06-D3(BJ)": 0.33, "ωB97M-V": 0.49, "spread": "0.20 eV (38%)"}, "vibrations": "calculated", "log10_prefactor_per_second_at_250_C": 11.8, "notes_on_the_results": {"doubts": ["A stretch of its way has no located saddle, and a higher one may lie there."]}}, "other_reactions": [{"equation": "Hacac → acac* + H*, by O–H scission, opening one of the face's Si–O bonds", "notes_on_the_results": {"doubts": ["At 250 °C its product mostly falls back."]}}]}}, "inhibitor_layers": {"Cu(111)": {"form": "a layer of C₅H₇O₂ from Hacac, held by O–Cu bonds (Hacac → C₅H₇O₂* + ½ H₂)", "molecules_in_the_cell": 4, "molecules_per_nm2": 2.7, "height_Å": 4.5, "bonds_to_the_face": {"O–Cu": {"for_each_molecule": 3.8, "mean_Å": 2.13}}, "share_of_the_face_hidden_from_above": 0.86, "widest_opening_from_above_Å": 1.4, "widest_opening_with_one_missing_Å": 4.9, "energy_of_adding_the_first_eV": {"r²SCAN+rVV10": -0.77, "rev-vdW-DF2": -0.24, "optB88-vdW": -0.4, "spread": "0.53 eV (69%)"}, "loss_by_H₂O": {"equation": "C₅H₇O₂* + H₂O → Hacac + OH*", "doubts": ["An estimate of a top's vibrations is raised by 0.13 eV at 500 K, which is the median excess of the calculated ones in like losses.", "Some of these results are doubtful; see the notes after them."], "reaction_energy_with_the_by_product_in_the_gas_eV": {"r²SCAN+rVV10": 0.63, "rev-vdW-DF2": 0.44, "optB88-vdW": 0.67, "spread": "0.23 eV (37%)"}, "vibrations": "calculated and estimated", "log10_rate_per_molecule_per_second": {"r²SCAN+rVV10": [-0.1, 1.2, 2.0], "rev-vdW-DF2": [1.9, 2.4, 2.6], "optB88-vdW": [-0.7, 0.8, 1.7], "spread": [2.6, 1.6, 0.9]}, "notes_on_the_results": {"doubts": ["A constrained structure stands in for its transition state, so its rate is rough.", "This is of H₂O's binding. The face has rearranged under the bound molecule, in that 2 of its Cu–O bonds parted. The binding includes that, and no barrier to it was searched for."]}}}, "SiO₂": {"doubts": ["Some of these results are doubtful; see the notes after them."], "molecules_in_the_cell": 1, "molecules_per_nm2": 0.7, "height_Å": 4.3, "bonds_to_the_face": {"O–Si": {"for_each_molecule": 2.0, "mean_Å": 1.82}}, "hydrogen_bonds": {"the face's O–H to its O": {"for_each_molecule": 1.0, "mean_Å": 1.97}}, "share_of_the_face_hidden_from_above": 0.24, "widest_opening_from_above_Å": 8.0, "face's_protons_left_in_the_cell": {"O–H": 7}, "energy_of_adding_the_first_eV": {"r²SCAN+rVV10": -1.19, "rev-vdW-DF2": -1.0, "optB88-vdW": -1.19, "HSE06-D3(BJ)": -1.16, "ωB97M-V": -1.25, "spread": "0.25 eV (21%)"}, "notes_on_the_results": {"doubts": ["By r²SCAN+rVV10 this form wouldn't be taken up in 100 s at 100 Pa and then stay for a second, between 100 and 300 °C, so the layer may not form.", "The layer that we call full hides 24% of the face, not counting the face's own groups, and has an opening 8.0 Å wide. One more molecule can be added, and only our criterion on its energy stops the layer there."]}}}, "precursor_on_a_full_layer": {"Cu(111)": {"doubts": ["Some of these results are doubtful; see the notes after them."], "not_searched": ["The clean face's reaction Hf(MeCp)₂Me(OMe) → C₁₄H₁₉HfO* + H*, by C–H scission wasn't searched here.", "The products of scission of its Hf–Me bond didn't keep their bonds as DFT relaxed them."], "whole_molecule": {"held_by": "no bond or hydrogen bond, going by distances", "shortest_distances_Å": {"its Hf to an inhibitor's H": 3.07}, "height_of_its_Hf_above_the_undisturbed_layer's_highest_heavy_atom_Å": 3.4, "bader_charge_of_the_bound_molecule_e": 0.0, "binding_energy_eV": {"r²SCAN+rVV10": -0.68, "rev-vdW-DF2": -0.53, "optB88-vdW": -0.83, "spread": "0.30 eV (44%)"}, "vibrations": "estimated", "desorption": {"log10_rate_constant_per_second": {"r²SCAN+rVV10": [12.0, "at once", "at once"], "rev-vdW-DF2": ["at once", "at once", "at once"], "optB88-vdW": [10.2, 11.9, 12.9]}}}, "notes_on_the_results": {"doubts": ["The search moved inhibitors by up to 1.6 Å across the face, and the energies include that. No barrier to those moves was calculated, so the layer may block more than this shows."]}}, "SiO₂": "It wasn't calculated, since this layer isn't shown to stay at any of these temperatures, by any of the methods."}, "precursor_on_a_layer_with_one_molecule_missing": {"SiO₂": "It wasn't calculated, since this layer isn't shown to stay at any of these temperatures, by any of the methods."}, "comparison": {"about": "These are calculated steps on ideal slabs, and no forecast of whether or where a film grows, even where the methods agree. A rule that we built on such steps called 22 of 50 published cases of selective deposition rightly (44%), where always saying “no selectivity” gets 25. What follows comes from the same states as the rates above. The precursor's uptake is how often an empty site gains it for at least a second. Where the bound molecule stays that long, every collision is assumed to count, less any that a calculated saddle before that state turns back. Otherwise it's the collisions times the chance of its likeliest reaction that leaves its central atom there. It has a range where a product can fall back or carry that atom off, or where the whole molecule, if it ignored its neighbours, would fill most sites but leaves within a second, as the further step that uses that state up takes a second or no time. Where r²SCAN+rVV10 has a by-product leave within that second, its calculated exit is the further step, and gives no range. By our own criterion the inhibitor stays where a lone molecule takes the layer's form within 100 s at 100 Pa, and then can't return to the gas within a second. A form that loses an H to a metal, or an acidic one to a bare metallic nitride's N or a metal's adsorbed O (whose hop to the metal is assumed), stays instead unless it's over 0.2 eV uphill in free energy, with that H adsorbed or gone as H₂ at 0.1 Pa, and always where we lack the H's energy. The layer is then taken to be complete, unless heat removes one of its molecules, or takes one over the top of a scission on a metal (other than a β hydrogen's), within a second, which may only thin it, and the precursor then has no rate. Nor has it where a form that wouldn't last crosses such a top, or loses one of two fragments other than H, sooner than it returns to the gas. Otherwise, where no form stays the surface is taken to be clean, though a few molecules may still break there, and where only another form does, whose layer wasn't calculated, the precursor has no rate. A layer is full by our own cut-off on what a further molecule gains, and a missing molecule's site is as it was before the inhibitor came. Further bonds, cross-links and reactions of a molecule's leftover ligands are left out, and only a few sorts of loss were searched. A form that has given off a by-product is assumed not to return, though on a hydroxylated oxide it might, by taking a neighbouring OH's proton.", "the_inhibitor's_fate": {"Cu(111)": {"note": "These leave out its decomposition, which has no calculated rate.", "r²SCAN+rVV10": ["stays unless it decomposes", "stays unless it decomposes", "stays unless it decomposes"], "rev-vdW-DF2": ["doesn't stay", "doesn't stay", "doesn't stay"], "optB88-vdW": ["reacts too slowly to stay", "stays only if its by-product can't return", "doesn't stay"]}, "SiO₂": {"r²SCAN+rVV10": ["reacts too slowly to stay", "doesn't stay", "doesn't stay"], "rev-vdW-DF2": ["reacts too slowly to stay", "doesn't stay", "doesn't stay"], "optB88-vdW": ["reacts too slowly to stay", "doesn't stay", "doesn't stay"], "HSE06-D3(BJ)": ["reacts too slowly to stay", "doesn't stay", "doesn't stay"], "ωB97M-V": ["reacts too slowly to stay", "reacts too slowly to stay", "doesn't stay"]}}, "log10_of_the_precursor's_uptake_on_Cu(111)_over_that_on_SiO₂": {"without the inhibitor": {"r²SCAN+rVV10": ["-5.2 to 0.0", "-5.1 to -0.1", "-4.3 to 0.0"], "rev-vdW-DF2": ["-11.7 to -3.4", "-10.0 to -3.3", "-8.3 to -2.7"], "optB88-vdW": ["-10.3 to -2.1", "-9.7 to -3.1", "-9.2 to -3.6"], "spread": [6.5, 4.9, 4.9]}}, "at_250_C": {"the inhibitor": "By r²SCAN+rVV10, on Cu(111) the inhibitor stays unless it decomposes, and on SiO₂ it doesn't stay. On Cu(111) the layer's form lasts only if the H that it loses is carried off. On Cu(111) H₂O removes a better-held molecule of the layer in very roughly 10^-1 s (C₅H₇O₂* + H₂O → Hacac + OH*, +0.6 eV). What that leaves can differ from the calculated gap. On Cu(111) no rate is given for the layer's loss by heat. On SiO₂ the inhibitor would react in about 10^3.6 s, so a longer dose or a slightly lower barrier would leave some of it. By rev-vdW-DF2, on Cu(111) it doesn't stay.", "without the inhibitor": "By r²SCAN+rVV10, on Cu(111) the precursor is taken up by reacting (Hf(MeCp)₂Me(OMe) → C₁₄H₁₉HfO* + H*, by C–H scission), at about 10^-2 s⁻¹, or at very roughly 10^3 s⁻¹ if the product of another path (Hf(MeCp)₂Me(OMe) → Hf(MeCp)₂(OMe)* + Me*), which can fall back, is used up at once. On Cu(111) that holds only if the H that it loses doesn't return. On SiO₂ the precursor is taken up by reacting (O–H* + Hf(MeCp)₂Me(OMe) → O–Hf(MeCp)₂(OMe)* + CH₄), at about 10^3 s⁻¹. Its calculated uptake is left undecided between the two by r²SCAN+rVV10, but at least tenfold faster on SiO₂ by rev-vdW-DF2 and optB88-vdW."}}, "run_times": {"about": "Measured hours of all the calculations that this pair draws on, most of which other records share. A card is a GPU.", "programs": ["dft", "dft", "PET-MAD-S 1.6.0", "dft-python", "simple-dftd3 1.7"], "r²SCAN+rVV10": {"core_hours": 2793.9}, "rev-vdW-DF2": {"core_hours": 219.35}, "optB88-vdW": {"core_hours": 186.13}, "HSE06-D3(BJ)": {"core_hours": 0.21, "card_hours": 0.11}, "ωB97M-V": {"core_hours": 0.6, "card_hours": 0.24}, "searches, and other runs": {"core_hours": 739.44, "card_hours": 0.29}}}